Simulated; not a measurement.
{"formula": "Tl2PbHgCl6", "space_group": "R3", "property": "spin–orbit splittings at the band edges", "method": {"name": "r²SCAN with spin–orbit coupling", "program": "dft", "known_error": "In our tests on 11 semiconductors with no atom heavier than tellurium, r²SCAN's split-off energies were typically 5% under the measured ones (in Carrier and Wei, arXiv:cond-mat/0403409), while its gaps are usually too narrow, and its spin splittings have had only one test against measurement (Sakano et al., arXiv:1205.3005)."}, "notes": ["The bands, and so the gap, were made self-consistent with spin–orbit coupling, with no atom moved.", "Coordinates of k are in the reciprocal axes of the conventional cell.", "The remaining notes are on the crystal's structure and ground state.", "Without spin–orbit coupling, the gap in r²SCAN+rVV10 of a halide of Tl or Pb is typically about 10% too narrow.", "With spin–orbit coupling a gap in r²SCAN+rVV10 is usually too narrow, so it needn't be nearer the real one than the gap without."], "values": {"r²SCAN_gap_without_the_coupling_eV": 2.17, "r²SCAN_gap_with_the_coupling_eV": 2.04, "valence_top_at": "near k = (0.51, −0.5, 0.98)", "conduction_bottom_at": "zone-boundary point k = (0.5, 0, 0.5)", "valence_spin_splitting_meV": 1, "valence_spin_splitting_coefficient_α_eV_Å": 0.06, "conduction_spin_splitting_meV": 0, "conduction_spin_splitting_coefficient_α_eV_Å": 0.17}, "structure": {"cell": {"a": 7.638, "c": 17.85}, "sites": [["Tl", "3a", 0, 0, 0], ["Tl", "3a", 0, 0, 0.4963], ["Pb", "3a", 0, 0, 0.7324], ["Hg", "3a", 0, 0, 0.2326], ["Cl", "9b", 0.0798, 0.332, 0.3045], ["Cl", "9b", 0.0906, 0.7283, 0.8067]], "relaxed_in": "r²SCAN+rVV10", "starting_structure": "a calculated one from the Alexandria database"}, "ground_state": {"method": "r²SCAN+rVV10", "program": "dft", "energy_above_hull_meV_per_atom": 60, "magnetic_order": "none"}, "notes_on_the_results": {"notes": ["Without the coupling, neither edge is a threefold level that lies clear of the other bands, so no split-off energy is given.", "Spins at the valence edge: the band's two branches lie within 1 meV of each other. Near the zone-boundary point k = (0, 0.5, 1) they part by 2αk, with a linear coefficient α of 0.06 eV Å along [1 2 0], under 0.05 roughly along [1 0 0], and next to nothing at right angles to both. The spins mix Rashba's pattern with a radial one. Their component along any one axis makes up at most 74% of their squared length, with each direction of k weighted by its splitting squared. The points that are equivalent to it, or nearly, have other axes, and over them all the share is 39%. Rashba's pattern makes up 33% of the spins' squared length, with the same weights.", "Spins at the conduction edge: the band's two branches lie within 1 meV of each other. Near the zone-boundary point k = (0.5, 0, 0.5) they part by 2αk, with a linear coefficient α of 0.17 eV Å roughly along [3 2 1], 0.09 roughly along [0 3 −1], and next to nothing at right angles to both. The spins mix Rashba's pattern with Dresselhaus's. Their component along any one axis makes up at most 78% of their squared length, with each direction of k weighted by its splitting squared. The points that are equivalent to it, or nearly, have other axes, and over them all the share is 39%. Rashba's pattern makes up 26% of the spins' squared length, with the same weights."]}, "run_times": {"this_property": ["r²SCAN single point, 2 runs (10 atoms): 8 s (3×3×3 k-mesh) and 29 s (5×5×5 k-mesh) on 4 vCPUs (Intel Xeon).", "r²SCAN single point with band energies, 3 runs (10 atoms, 3×3×3 k-mesh): from 12 s (bands at 15 k-points) to 30 s (bands at 42 k-points) on 4 vCPUs (Intel Xeon), summing to 60 s.", "r²SCAN+SOC single point with band energies (10 atoms, 3×3×3 k-mesh, with a search for the band edges over many further k-points): 65 s on 16 vCPUs (Intel Xeon).", "Together these used 24 vCPU-minutes."]}}